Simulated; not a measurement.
{"formula": "ThMn2", "space_group": "P6_3/mmc", "property": "magnetic moments under pressure", "method": {"name": "r²SCAN, from cells of slightly less and more volume with the shape and atoms relaxed, at 0 K", "program": "dft", "known_error": "In our tests of r²SCAN on three strongly magnetic metals, the net moment's fall with pressure was within 12% of the measured one in two of them, but three times too small in YFe₂, and in 29 crystals whose d ln m/d ln V was 1 or more, another meta-GGA found no magnetic order in half, and typically differed by a factor of two in the rest."}, "notes": ["r²SCAN can give V, Cr or Mn moments that are too large, or that the real metal lacks, and may then make it far too soft. In one test, on ten metals in which a third or more of the atoms were of those elements and had at least 1 μB, three bulk moduli were 24 to 43% below the measured ones, and the rest within 18%.", "The values leave out spin–orbit coupling.", "The remaining notes are on the crystal's structure and ground state.", "A non-collinear magnetic order, of which none was calculated, may be lower.", "r²SCAN can give a metal moments that are too large, or that the real one lacks, and can choose the wrong order.", "r²SCAN's large moments on Mn made several metals' volumes over 5% too large in our tests."], "caution": "The crystal's structure or ground state is in some doubt; see the notes after the results.", "values": {"log_moment_slope_with_log_volume": 0.73, "hydrostatic_bulk_modulus_GPa": 61.1}, "structure": {"cell": {"a": 5.569, "c": 9.137}, "sites": [["Th", "4f", "1/3", "2/3", 0.0636], ["Mn", "2a", 0, 0, 0], ["Mn", "6h", 0.8334, 0.6668, 0.25]], "relaxed_in": "r²SCAN", "starting_structure": "a calculated one from the Materials Project"}, "ground_state": {"method": "r²SCAN", "program": "dft", "energy_above_hull_meV_per_atom": 8, "magnetic_order": "ferrimagnetic"}, "notes_on_the_results": {"notes": ["With 2% less and more volume (steps of 0.02 in ln V), and the shape and atoms relaxed, in the same magnetic order, the pressure changes by +1.26 and −1.18 GPa, which is a bulk modulus of 61.1 GPa. Each 1% of volume changes a by 0.33% and c by 0.33%.", "The integral of the spin density's size, which is 2.82 μB per atom, changes by −1.48% when squeezed and by +1.43% when stretched, so d ln m/d ln V is 0.73. The net moment changes by +0.004 and −0.004 μB per formula unit.", "The remaining notes are on the crystal's structure and ground state.", "In its magnetic order, a distortion strains the crystal by up to 0.6% and shifts atoms by up to 0.05 Å, which is averaged out in the structure that is given."]}, "run_times": {"this_property": ["r²SCAN relaxation in a fixed cell, 6 runs (12 atoms, 360 k-points, spin-polarised): from 28 s (1 step) to 1.8 min (3 steps) on 16 vCPUs, summing to 6.2 min."]}}